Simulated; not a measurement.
{"formula": "Y3Mg3ZnAl2", "space_group": "P-62m", "property": "optical response and colour of a metal", "method": {"name": "r²SCAN", "program": "dft", "known_error": "In our tests on 21 metals, its reflectance near 633 nm missed the measured one by 4 percentage points in the median, but by 19 to 28 in copper, TiN and AuAl₂, and in an earlier test by 38 in VN."}, "notes": ["The spectrum is that of independent particles, without local fields or spin–orbit coupling. The free electrons' damping isn't calculated, but taken as 0.1 eV. The transitions between bands are smeared by 0.1 eV, and their lifetimes, which would smooth peaks and dips, are left out.", "A reflectance is a flat surface's at normal incidence, and the colour is that of its mirror reflection in daylight. They and ε are means over polarisations. The film is free-standing and has that mean ε, and the sunlight is AM1.5G. The sphere is far smaller than the wavelength, and a value for a range is a mean over photon energy.", "The lowest plasmon is taken as the first energy at which ε₁ rises through zero with an ε₂ under 2, or under 5 if that zero is sharp. The strongest peak of energy loss can lie far higher. Over 8 eV ε₁ often grazes zero, so the plasmon can be many eV wide, and another zero could have counted. Its energy hasn't been tested against measurement."], "structure": {"cell": {"a": 7.383, "c": 4.44}, "sites": [["Y", "3f", 0.42, 0, 0], ["Mg", "3g", 0.76, 0, 0.5], ["Zn", "1a", 0, 0, 0], ["Al", "2d", "1/3", "2/3", 0.5]], "relaxed_in": "r²SCAN", "starting_structure": "a calculated one from the Open Quantum Materials Database"}, "values": {"unscreened_plasma_energy_of_free_electrons_eV": 2.6, "least_unscreened_plasma_energy_over_polarisations_eV": 1.87, "polarisation_of_plasmon_and_onset": "along c", "lowest_plasmon_eV": 12.43, "interband_onset_eV": null, "reflectance_percent": {"450 nm": 56, "550 nm": 67, "633 nm": 64, "650 nm": 63}, "permittivity_at_633_nm": {"ε1": -7.8, "ε2": 28}, "interband_ε2": {"0.5 eV": 50, "0.75 eV": 49, "1 eV": 39, "1.25 eV": 33, "1.5 eV": 30, "2 eV": 27, "3 eV": 8.3, "5 eV": 6.1}, "plasmonic_quality_−ε1/ε2_at_633_nm": 0.28, "colour_CIELAB": {"L*": 85, "a*": -4, "b*": 8, "C*": 9}, "sunlight_absorbed_by_an_opaque_piece_percent": 38, "daylight_through_a_10_nm_film_percent": 22, "width_of_hyperbolic_range_eV": 0.0, "absorption_of_a_small_sphere_in_water_um2_per_um3": {"400 to 700 nm": 19, "700 to 1350 nm": 4.9}, "mean_interband_ε2_from_800_to_2500_nm": 39}, "ground_state": {"method": "r²SCAN", "program": "dft", "energy_above_hull_meV_per_atom": 0, "magnetic_order": "none"}, "notes_on_the_results": {"notes": ["The free electrons' plasma energy is 2.60 eV (1.9 across c and 3.6 along c). The plasmon is given for light polarised along c, where the crystal conducts best. That polarisation's ε₁ first rises through zero at 1.38 eV, but with an ε₂ of 16 that is too damped to count as a plasmon. The lowest zero that is sharp, or has little loss, is the plasmon at 12.43 eV.", "For light polarised along c, the ε₂ of the transitions between bands is already over 1 at 0.3 eV, the lowest energy that is looked at, so no onset is given. A clear window, in which it stays under 1 just above the plasmon, is looked for only where the plasmon lies under 5 eV.", "At 633 nm, by axis, ε is −12 + 30i across c and 1.2 + 25i along c. Depending on the polarisation, it reflects 68% across c and 57% along c, a contrast of 11 points.", "The absorption of a small sphere of it in water has no strong, clear peak between 0.5 and 5 eV, but rises to 84 μm² per μm³ by 5 eV. The sphere's plasmon needs ε₁ near −3.5 and a small ε₂.", "From 0.3 eV, the lowest energy that is looked at, to 1.37 eV, ε₁ is negative for one polarisation and positive for another, and that is the widest of several such stretches. But to count as hyperbolic it has to be larger in size than ε₂ in both, and no such range is 0.05 eV wide. Within that stretch it comes nearest at 0.50 eV, where ε is 29 + 56i across c and −46 + 53i along c."]}, "run_times": {"this_property": ["r²SCAN single point with independent-particle optics (9 atoms, 360 k-points, 115 bands, k·p interpolation between the k-points): 95 s on 4 vCPUs (AMD EPYC)."]}}